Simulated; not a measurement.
{"material": "amorphous Ta₀.₈B₀.₂O₂.₃ on GaN", "family": "amorphous insulators on GaN and silicon carbide", "design": {"channel": "GaN", "host": "Ta", "guest": "B", "share": 0.2, "nitrogen": 0}, "what": "one periodic stack of amorphous Ta₀.₈B₀.₂O₂.₃ and GaN(0001), with two interfaces", "formula": "Ga120Ta24B6H18N120O78", "method": "Quenched from the melt with the learned potential PET-MAD, and partly relaxed in r²SCAN with the channel's inner planes held. The barriers use this stack's line-up, HSE06 edges for the channel, and dielectric-dependent PBE0 edges for the vibrating glass. The channel is two mirrored halves, whose backs are capped with hydrogen and face each other across a gap.", "check_against_measurements": {"summary": "Barriers for holes were compared with 18 photoemission values from three groups, mostly of simple oxides on GaN. A change of insulator within one group's values was 0.63 eV off, against 1.03 eV for predicting no change, but among the metal oxides alone it was hardly better than predicting no change. Barriers for electrons failed the same check (1.6 eV off, no better than no change), and oxynitrides, the interface's own dipole and the other properties are unchecked.", "properties": {"barrier for holes": {"bar": "missed, with an error in a change of 0.63 eV, where 0.5 was allowed and predicting no change gives 1.03", "least_change_taken_as_resolved": "0.65 eV"}}, "failed": {"barrier for electrons": "an error in a change of 1.63 eV, against a bar of 0.50 and 1.60 for predicting no change"}}, "known_limit": "Against 12 measured cases on GaN and SiC, ten of this method's conduction edges were within about 0.8 eV, as often high as low. MgO's was about 3 eV too low, and that of an oxide of Al and Ti 1.5 eV too high. So a change in the barrier for electrons between insulators was no better than predicting none.", "caveats": ["By our own rule, a cell is partly crystallised if its cations' strongest Bragg peak is over half a perfect crystal's. Glassy ones have 0.15 to 0.4 of it, and some lie between.", "The hybrid's gaps of these glasses can miss those of real films by about 2 eV either way. Silica's is 9.9 eV against a measured 8.9 (Afanas'ev and Stesmans, 2000), and MgO's barriers on GaN are 2.3 eV for holes and 0.1 for electrons, against a measured 1.2 and 2.8 (Supardan and colleagues, 2019)."], "against_photoemission": "This very pair wasn't compared. In the check's Ta₂O₅ on GaN, the insulator's conduction edge over the channel's valence edge is 0.78 eV above one group's measured value, and the barrier for holes is 0.44 eV above one group's measured value. This design may miss by another amount.", "quench_ps": 13.8, "partly_crystallised": false, "strongest_bragg_peak_of_the_cations": 0.383, "barriers_ev": {"electrons": 1.192, "holes": 1.502}, "r2scan_gap_at_one_k_point_ev": 2.367, "largest_force_left_ev_angstrom": 0.04, "structure_from_learned_potential": {"lattice_angstrom": [[9.567, 5.524, 0.0], [-9.567, 5.524, 0.0], [0.0, 0.0, 45.5]], "sites_fractional": [["Ga", 0.0046, 0.5072, 0.6168], ["Ga", 0.1736, 0.8362, 0.6146], ["Ga", 0.0087, 0.0053, 0.6194], ["Ga", 0.1675, 0.3426, 0.6144], ["Ga", 0.3384, 0.6666, 0.6177], ["Ga", 0.3384, 0.17, 0.6183], ["Ga", 0.504, 0.5005, 0.6115], ["Ga", 0.67, 0.8374, 0.6168], ["Ga", 0.5028, 0.0066, 0.6178], ["Ga", 0.6746, 0.3387, 0.6129], ["Ga", 0.8348, 0.6709, 0.6161], ["Ga", 0.8376, 0.1688, 0.6184], ["N", 0.1745, 0.6683, 0.6021], ["N", 0.3377, 0.0071, 0.6024], ["N", 0.1729, 0.1742, 0.6042], ["N", 0.3374, 0.5034, 0.6007], ["N", 0.5017, 0.8388, 0.6038], ["N", 0.5018, 0.3307, 0.6017], ["N", 0.67, 0.6722, 0.6009], ["N", 0.8405, 0.0027, 0.6044], ["N", 0.6726, 0.1682, 0.6025], ["N", 0.8386, 0.5077, 0.6015], ["N", 0.0049, 0.8384, 0.6033], ["N", 0.9955, 0.3359, 0.602], ["Ga", 0.168, 0.6662, 0.5596], ["Ga", 0.3346, 0.0015, 0.5597], ["Ga", 0.1677, 0.1673, 0.5603], ["Ga", 0.3332, 0.501, 0.5586], ["Ga", 0.4997, 0.8339, 0.5604], ["Ga", 0.4992, 0.3316, 0.5588], ["Ga", 0.6679, 0.6684, 0.5588], ["Ga", 0.8347, 0.0006, 0.5606], ["Ga", 0.6677, 0.1658, 0.5597], ["Ga", 0.8349, 0.5018, 0.5591], ["Ga", 0.0005, 0.8344, 0.5601], ["Ga", 0.9981, 0.3334, 0.5595], ["N", 0.0, 0.5, 0.5455], ["N", 0.1667, 0.8333, 0.5455], ["N", 0.0, 0.0, 0.5455], ["N", 0.1667, 0.3333, 0.5455], ["N", 0.3333, 0.6667, 0.5455], ["N", 0.3333, 0.1667, 0.5455], ["N", 0.5, 0.5, 0.5455], ["N", 0.6667, 0.8333, 0.5455], ["N", 0.5, 0.0, 0.5455], ["N", 0.6667, 0.3333, 0.5455], ["N", 0.8333, 0.6667, 0.5455], ["N", 0.8333, 0.1667, 0.5455], ["Ga", 0.0, 0.5, 0.5025], ["Ga", 0.1667, 0.8333, 0.5025], ["Ga", 0.0, 0.0, 0.5025], ["Ga", 0.1667, 0.3333, 0.5025], ["Ga", 0.3333, 0.6667, 0.5025], ["Ga", 0.3333, 0.1667, 0.5025], ["Ga", 0.5, 0.5, 0.5025], ["Ga", 0.6667, 0.8333, 0.5025], ["Ga", 0.5, 0.0, 0.5025], ["Ga", 0.6667, 0.3333, 0.5025], ["Ga", 0.8333, 0.6667, 0.5025], ["Ga", 0.8333, 0.1667, 0.5025], ["N", 0.1667, 0.6667, 0.4884], ["N", 0.3333, 1.0, 0.4884], ["N", 0.1667, 0.1667, 0.4884], ["N", 0.3333, 0.5, 0.4884], ["N", 0.5, 0.8333, 0.4884], ["N", 0.5, 0.3333, 0.4884], ["N", 0.6667, 0.6667, 0.4884], ["N", 0.8333, 1.0, 0.4884], ["N", 0.6667, 0.1667, 0.4884], ["N", 0.8333, 0.5, 0.4884], ["N", 0.0, 0.8333, 0.4884], ["N", 1.0, 0.3333, 0.4884], ["Ga", 0.1667, 0.6667, 0.4454], ["Ga", 0.3333, 1.0, 0.4454], ["Ga", 0.1667, 0.1667, 0.4454], ["Ga", 0.3333, 0.5, 0.4454], ["Ga", 0.5, 0.8333, 0.4454], ["Ga", 0.5, 0.3333, 0.4454], ["Ga", 0.6667, 0.6667, 0.4454], ["Ga", 0.8333, 1.0, 0.4454], ["Ga", 0.6667, 0.1667, 0.4454], ["Ga", 0.8333, 0.5, 0.4454], ["Ga", 0.0, 0.8333, 0.4454], ["Ga", 1.0, 0.3333, 0.4454], ["N", 0.0, 0.5, 0.4313], ["N", 0.1667, 0.8333, 0.4313], ["N", 0.0, 0.0, 0.4313], ["N", 0.1667, 0.3333, 0.4313], ["N", 0.3333, 0.6667, 0.4313], ["N", 0.3333, 0.1667, 0.4313], ["N", 0.5, 0.5, 0.4313], ["N", 0.6667, 0.8333, 0.4313], ["N", 0.5, 0.0, 0.4313], ["N", 0.6667, 0.3333, 0.4313], ["N", 0.8333, 0.6667, 0.4313], ["N", 0.8333, 0.1667, 0.4313], ["Ga", 0.0, 0.5, 0.3883], ["Ga", 0.1667, 0.8333, 0.3883], ["Ga", 0.0, 0.0, 0.3883], ["Ga", 0.1667, 0.3333, 0.3883], ["Ga", 0.3333, 0.6667, 0.3883], ["Ga", 0.3333, 0.1667, 0.3883], ["Ga", 0.5, 0.5, 0.3883], ["Ga", 0.6667, 0.8333, 0.3883], ["Ga", 0.5, 0.0, 0.3883], ["Ga", 0.6667, 0.3333, 0.3883], ["Ga", 0.8333, 0.6667, 0.3883], ["Ga", 0.8333, 0.1667, 0.3883], ["N", 0.1667, 0.6667, 0.3743], ["N", 0.3333, 1.0, 0.3743], ["N", 0.1667, 0.1667, 0.3743], ["N", 0.3333, 0.5, 0.3743], ["N", 0.5, 0.8333, 0.3743], ["N", 0.5, 0.3333, 0.3743], ["N", 0.6667, 0.6667, 0.3743], ["N", 0.8333, 1.0, 0.3743], ["N", 0.6667, 0.1667, 0.3743], ["N", 0.8333, 0.5, 0.3743], ["N", 0.0, 0.8333, 0.3743], ["N", 1.0, 0.3333, 0.3743], ["H", 0.3333, 1.0, 0.3518], ["H", 0.1667, 0.1667, 0.3518], ["H", 0.3333, 0.5, 0.3518], ["H", 0.5, 0.8333, 0.3518], ["H", 0.6667, 0.6667, 0.3518], ["H", 0.6667, 0.1667, 0.3518], ["H", 0.8333, 0.5, 0.3518], ["H", 0.0, 0.8333, 0.3518], ["H", 1.0, 0.3333, 0.3518], ["Ga", 0.0026, 0.5056, 0.0021], ["Ga", 0.1731, 0.8333, 0.9996], ["Ga", 0.005, 0.0043, 0.9999], ["Ga", 0.1705, 0.3374, 0.9998], ["Ga", 0.3342, 0.6694, 0.9999], ["Ga", 0.3333, 0.1669, 0.9982], ["Ga", 0.5042, 0.5043, 0.0007], ["Ga", 0.6727, 0.835, 0.0003], ["Ga", 0.5048, 0.0041, 0.0005], ["Ga", 0.672, 0.3347, 0.0006], ["Ga", 0.8353, 0.6685, 0.0009], ["Ga", 0.8379, 0.1662, 0.0013], ["N", 0.17, 0.6685, 0.0157], ["N", 0.3377, 0.0045, 0.0137], ["N", 0.1705, 0.1709, 0.0142], ["N", 0.3356, 0.5033, 0.0137], ["N", 0.5047, 0.8361, 0.0134], ["N", 0.5018, 0.3333, 0.0125], ["N", 0.6704, 0.6692, 0.0154], ["N", 0.8381, 0.001, 0.015], ["N", 0.672, 0.1692, 0.015], ["N", 0.8332, 0.5018, 0.0155], ["N", 0.0057, 0.8363, 0.0128], ["N", 0.0034, 0.3364, 0.0135], ["Ga", 0.1675, 0.6674, 0.0576], ["Ga", 0.334, 0.001, 0.0566], ["Ga", 0.1674, 0.1672, 0.0567], ["Ga", 0.3334, 0.5006, 0.0567], ["Ga", 0.5008, 0.8337, 0.0566], ["Ga", 0.5, 0.3328, 0.0563], ["Ga", 0.6673, 0.6672, 0.0574], ["Ga", 0.8339, 0.9998, 0.0573], ["Ga", 0.6674, 0.1671, 0.0573], ["Ga", 0.8329, 0.5002, 0.0576], ["Ga", 0.001, 0.8338, 0.0564], ["Ga", 0.0007, 0.3338, 0.0569], ["N", 0.0, 0.5, 0.0711], ["N", 0.1667, 0.8333, 0.0711], ["N", 0.0, 0.0, 0.0711], ["N", 0.1667, 0.3333, 0.0711], ["N", 0.3333, 0.6667, 0.0711], ["N", 0.3333, 0.1667, 0.0711], ["N", 0.5, 0.5, 0.0711], ["N", 0.6667, 0.8333, 0.0711], ["N", 0.5, 0.0, 0.0711], ["N", 0.6667, 0.3333, 0.0711], ["N", 0.8333, 0.6667, 0.0711], ["N", 0.8333, 0.1667, 0.0711], ["Ga", 0.0, 0.5, 0.1142], ["Ga", 0.1667, 0.8333, 0.1142], ["Ga", 0.0, 0.0, 0.1142], ["Ga", 0.1667, 0.3333, 0.1142], ["Ga", 0.3333, 0.6667, 0.1142], ["Ga", 0.3333, 0.1667, 0.1142], ["Ga", 0.5, 0.5, 0.1142], ["Ga", 0.6667, 0.8333, 0.1142], ["Ga", 0.5, 0.0, 0.1142], ["Ga", 0.6667, 0.3333, 0.1142], ["Ga", 0.8333, 0.6667, 0.1142], ["Ga", 0.8333, 0.1667, 0.1142], ["N", 0.1667, 0.6667, 0.1282], ["N", 0.3333, 1.0, 0.1282], ["N", 0.1667, 0.1667, 0.1282], ["N", 0.3333, 0.5, 0.1282], ["N", 0.5, 0.8333, 0.1282], ["N", 0.5, 0.3333, 0.1282], ["N", 0.6667, 0.6667, 0.1282], ["N", 0.8333, 1.0, 0.1282], ["N", 0.6667, 0.1667, 0.1282], ["N", 0.8333, 0.5, 0.1282], ["N", 0.0, 0.8333, 0.1282], ["N", 1.0, 0.3333, 0.1282], ["Ga", 0.1667, 0.6667, 0.1712], ["Ga", 0.3333, 1.0, 0.1712], ["Ga", 0.1667, 0.1667, 0.1712], ["Ga", 0.3333, 0.5, 0.1712], ["Ga", 0.5, 0.8333, 0.1712], ["Ga", 0.5, 0.3333, 0.1712], ["Ga", 0.6667, 0.6667, 0.1712], ["Ga", 0.8333, 1.0, 0.1712], ["Ga", 0.6667, 0.1667, 0.1712], ["Ga", 0.8333, 0.5, 0.1712], ["Ga", 0.0, 0.8333, 0.1712], ["Ga", 1.0, 0.3333, 0.1712], ["N", 0.0, 0.5, 0.1853], ["N", 0.1667, 0.8333, 0.1853], ["N", 0.0, 0.0, 0.1853], ["N", 0.1667, 0.3333, 0.1853], ["N", 0.3333, 0.6667, 0.1853], ["N", 0.3333, 0.1667, 0.1853], ["N", 0.5, 0.5, 0.1853], ["N", 0.6667, 0.8333, 0.1853], ["N", 0.5, 0.0, 0.1853], ["N", 0.6667, 0.3333, 0.1853], ["N", 0.8333, 0.6667, 0.1853], ["N", 0.8333, 0.1667, 0.1853], ["Ga", 0.0, 0.5, 0.2283], ["Ga", 0.1667, 0.8333, 0.2283], ["Ga", 0.0, 0.0, 0.2283], ["Ga", 0.1667, 0.3333, 0.2283], ["Ga", 0.3333, 0.6667, 0.2283], ["Ga", 0.3333, 0.1667, 0.2283], ["Ga", 0.5, 0.5, 0.2283], ["Ga", 0.6667, 0.8333, 0.2283], ["Ga", 0.5, 0.0, 0.2283], ["Ga", 0.6667, 0.3333, 0.2283], ["Ga", 0.8333, 0.6667, 0.2283], ["Ga", 0.8333, 0.1667, 0.2283], ["N", 0.1667, 0.6667, 0.2424], ["N", 0.3333, 1.0, 0.2424], ["N", 0.1667, 0.1667, 0.2424], ["N", 0.3333, 0.5, 0.2424], ["N", 0.5, 0.8333, 0.2424], ["N", 0.5, 0.3333, 0.2424], ["N", 0.6667, 0.6667, 0.2424], ["N", 0.8333, 1.0, 0.2424], ["N", 0.6667, 0.1667, 0.2424], ["N", 0.8333, 0.5, 0.2424], ["N", 0.0, 0.8333, 0.2424], ["N", 1.0, 0.3333, 0.2424], ["H", 0.3333, 1.0, 0.2648], ["H", 0.1667, 0.1667, 0.2648], ["H", 0.3333, 0.5, 0.2648], ["H", 0.5, 0.8333, 0.2648], ["H", 0.6667, 0.6667, 0.2648], ["H", 0.6667, 0.1667, 0.2648], ["H", 0.8333, 0.5, 0.2648], ["H", 0.0, 0.8333, 0.2648], ["H", 1.0, 0.3333, 0.2648], ["O", 0.4439, 0.8063, 0.8661], ["O", 0.3229, 0.6915, 0.9603], ["Ta", 0.6884, 0.1613, 0.9373], ["Ta", 0.1809, 0.2028, 0.9355], ["Ta", 0.1968, 0.1194, 0.6885], ["B", 0.7364, 0.21, 0.7592], ["O", 0.7198, 0.0359, 0.9123], ["Ta", 0.5274, 0.7613, 0.7686], ["O", 0.5757, 0.1795, 0.9058], ["O", 0.3379, 0.657, 0.7582], ["O", 0.1108, 0.3719, 0.8158], ["Ta", 0.3115, 0.2403, 0.7742], ["O", 0.5987, 0.7301, 0.839], ["O", 0.3203, 0.808, 0.9186], ["O", 0.7879, 0.3891, 0.863], ["O", 0.6959, 0.2006, 0.7025], ["O", 0.9843, 0.1233, 0.7923], ["O", 0.8503, 0.1612, 0.6592], ["O", 0.0631, 0.4755, 0.76], ["O", 0.8286, 0.1401, 0.9606], ["Ta", 0.8994, 0.0235, 0.7577], ["O", 0.3, 0.1653, 0.9579], ["O", 0.8041, 0.0271, 0.8383], ["O", 0.784, 0.5533, 0.7486], ["O", 0.3323, 0.2894, 0.8147], ["O", 0.2055, 0.843, 0.654], ["O", 0.6419, 0.82, 0.6572], ["O", 0.1835, 0.525, 0.894], ["O", 0.3667, 0.9595, 0.7441], ["O", 0.3621, 0.6424, 0.6582], ["B", 0.5025, 0.9985, 0.7488], ["O", 0.5035, 0.6609, 0.9119], ["O", 0.9522, 0.5845, 0.8064], ["B", 0.2816, 0.7795, 0.9485], ["O", 0.8146, 0.6475, 0.9602], ["O", 0.9881, 0.5373, 0.9634], ["B", 0.4769, 0.6131, 0.8316], ["O", 0.0745, 0.731, 0.7531], ["O", 0.007, 0.5705, 0.6547], ["O", 0.0033, 0.9349, 0.7532], ["O", 0.2502, 0.1415, 0.7325], ["O", 0.5054, 0.4965, 0.6518], ["O", 0.7395, 0.8757, 0.7713], ["Ta", 0.5675, 0.2232, 0.6789], ["O", 0.5409, 0.0409, 0.9607], ["Ta", 0.8659, 0.1886, 0.6995], ["O", 0.8007, 0.8239, 0.9117], ["O", 0.0129, 0.1157, 0.9106], ["O", 0.7126, 0.8354, 0.9606], ["O", 0.5931, 0.0822, 0.8473], ["O", 0.5474, 0.9046, 0.7424], ["O", 0.1875, 0.6332, 0.7009], ["O", 0.1894, 0.6398, 0.8079], ["O", 0.8556, 0.3458, 0.9166], ["O", 0.5373, 0.8828, 0.8024], ["Ta", 0.3254, 0.3146, 0.8574], ["O", 0.6905, 0.5207, 0.9153], ["O", 0.6832, 0.356, 0.6535], ["Ta", 0.8505, 0.5122, 0.9368], ["O", 0.1571, 0.9214, 0.7039], ["O", 0.9578, 0.288, 0.8638], ["Ta", 0.848, 0.9895, 0.9313], ["O", 0.5673, 0.627, 0.7519], ["Ta", 0.656, 0.6522, 0.9336], ["Ta", 0.2163, 0.5055, 0.7838], ["O", 0.1303, 0.1714, 0.8518], ["B", 0.8085, 0.6685, 0.6835], ["Ta", 0.9851, 0.4581, 0.8829], ["O", 0.1486, 0.4082, 0.6502], ["O", 0.2071, 0.291, 0.6927], ["Ta", 0.9946, 0.1943, 0.8331], ["O", 0.4993, 0.3534, 0.7641], ["O", 0.5931, 0.1277, 0.7604], ["Ta", 0.3612, 0.6883, 0.898], ["O", 0.8105, 0.6965, 0.6549], ["O", 0.4021, 0.5109, 0.853], ["O", 0.5165, 0.0617, 0.6565], ["O", 0.4756, 0.2801, 0.8585], ["O", 0.2131, 0.8379, 0.9607], ["O", 0.9248, 0.0638, 0.714], ["O", 0.5458, 0.3481, 0.7068], ["Ta", 0.5325, 0.6439, 0.6741], ["O", 0.0562, 0.5876, 0.8514], ["Ta", 0.6156, 0.2377, 0.8677], ["Ta", 0.0944, 0.713, 0.682], ["O", 0.7068, 0.3318, 0.9599], ["Ta", 0.6083, 0.9126, 0.8395], ["Ta", 0.9395, 0.5442, 0.7665], ["O", 0.3565, 0.1752, 0.6631], ["Ta", 0.6069, 0.4937, 0.7354], ["O", 0.0175, 0.3636, 0.7032], ["O", 0.525, 0.5393, 0.9616], ["O", 0.4247, 0.5993, 0.8038], ["O", 0.3991, 0.5498, 0.7051], ["O", 0.2346, 0.3555, 0.7652], ["O", 0.974, 0.6021, 0.9055], ["B", 0.0709, 0.6079, 0.8224], ["O", 0.915, 0.6701, 0.6983], ["O", 0.2421, 0.0474, 0.7829], ["O", 0.1753, 0.3355, 0.9584], ["O", 0.0622, 0.0372, 0.6592], ["Ta", 0.2129, 0.4758, 0.6871], ["O", 0.7968, 0.3434, 0.7688], ["O", 0.8191, 0.1585, 0.7474], ["Ta", 0.1794, 0.9324, 0.7471], ["O", 0.0128, 0.0348, 0.9596], ["O", 0.2906, 0.289, 0.8993], ["O", 0.6848, 0.6371, 0.6996]]}, "structure_after_r2scan": {"lattice_angstrom": [[9.567, 5.524, 0.0], [-9.567, 5.524, 0.0], [0.0, 0.0, 45.5]], "sites_fractional": [["Ga", 0.0005, 0.5029, 0.6163], ["Ga", 0.1695, 0.832, 0.6152], ["Ga", 0.0036, 0.0009, 0.6189], ["Ga", 0.1647, 0.3387, 0.6141], ["Ga", 0.3346, 0.6632, 0.6178], ["Ga", 0.3332, 0.1654, 0.6185], ["Ga", 0.5007, 0.4974, 0.6113], ["Ga", 0.6665, 0.8335, 0.6171], ["Ga", 0.4993, 0.003, 0.6176], ["Ga", 0.6704, 0.3352, 0.6133], ["Ga", 0.8316, 0.6672, 0.6169], ["Ga", 0.8346, 0.1657, 0.6182], ["N", 0.1712, 0.6651, 0.6021], ["N", 0.3335, 0.0027, 0.6025], ["N", 0.1692, 0.1703, 0.604], ["N", 0.3342, 0.5008, 0.6007], ["N", 0.4988, 0.8354, 0.6039], ["N", 0.4977, 0.327, 0.6017], ["N", 0.6678, 0.6692, 0.6012], ["N", 0.8362, 0.9993, 0.6042], ["N", 0.6696, 0.1657, 0.6026], ["N", 0.8344, 0.5042, 0.6016], ["N", 0.0011, 0.8343, 0.6034], ["N", 0.9933, 0.3327, 0.6018], ["Ga", 0.1678, 0.6662, 0.5596], ["Ga", 0.3338, 0.0009, 0.5598], ["Ga", 0.1674, 0.1668, 0.5602], ["Ga", 0.3329, 0.5009, 0.5586], ["Ga", 0.4994, 0.8335, 0.5604], ["Ga", 0.4988, 0.3311, 0.5589], ["Ga", 0.668, 0.6682, 0.559], ["Ga", 0.834, 0.0, 0.5605], ["Ga", 0.6674, 0.1657, 0.5598], ["Ga", 0.8341, 0.5015, 0.5592], ["Ga", 0.9999, 0.8336, 0.5602], ["Ga", 0.9979, 0.3331, 0.5594], ["N", 0.0, 0.5, 0.5455], ["N", 0.1667, 0.8333, 0.5455], ["N", 0.0, 0.0, 0.5455], ["N", 0.1667, 0.3333, 0.5455], ["N", 0.3333, 0.6667, 0.5455], ["N", 0.3333, 0.1667, 0.5455], ["N", 0.5, 0.5, 0.5455], ["N", 0.6667, 0.8333, 0.5455], ["N", 0.5, 0.0, 0.5455], ["N", 0.6667, 0.3333, 0.5455], ["N", 0.8333, 0.6667, 0.5455], ["N", 0.8333, 0.1667, 0.5455], ["Ga", 0.0, 0.5, 0.5025], ["Ga", 0.1667, 0.8333, 0.5025], ["Ga", 0.0, 0.0, 0.5025], ["Ga", 0.1667, 0.3333, 0.5025], ["Ga", 0.3333, 0.6667, 0.5025], ["Ga", 0.3333, 0.1667, 0.5025], ["Ga", 0.5, 0.5, 0.5025], ["Ga", 0.6667, 0.8333, 0.5025], ["Ga", 0.5, 0.0, 0.5025], ["Ga", 0.6667, 0.3333, 0.5025], ["Ga", 0.8333, 0.6667, 0.5025], ["Ga", 0.8333, 0.1667, 0.5025], ["N", 0.1667, 0.6667, 0.4884], ["N", 0.3333, 1.0, 0.4884], ["N", 0.1667, 0.1667, 0.4884], ["N", 0.3333, 0.5, 0.4884], ["N", 0.5, 0.8333, 0.4884], ["N", 0.5, 0.3333, 0.4884], ["N", 0.6667, 0.6667, 0.4884], ["N", 0.8333, 1.0, 0.4884], ["N", 0.6667, 0.1667, 0.4884], ["N", 0.8333, 0.5, 0.4884], ["N", 0.0, 0.8333, 0.4884], ["N", 1.0, 0.3333, 0.4884], ["Ga", 0.1667, 0.6667, 0.4454], ["Ga", 0.3333, 1.0, 0.4454], ["Ga", 0.1667, 0.1667, 0.4454], ["Ga", 0.3333, 0.5, 0.4454], ["Ga", 0.5, 0.8333, 0.4454], ["Ga", 0.5, 0.3333, 0.4454], ["Ga", 0.6667, 0.6667, 0.4454], ["Ga", 0.8333, 1.0, 0.4454], ["Ga", 0.6667, 0.1667, 0.4454], ["Ga", 0.8333, 0.5, 0.4454], ["Ga", 0.0, 0.8333, 0.4454], ["Ga", 1.0, 0.3333, 0.4454], ["N", 0.0, 0.5, 0.4313], ["N", 0.1667, 0.8333, 0.4313], ["N", 0.0, 0.0, 0.4313], ["N", 0.1667, 0.3333, 0.4313], ["N", 0.3333, 0.6667, 0.4313], ["N", 0.3333, 0.1667, 0.4313], ["N", 0.5, 0.5, 0.4313], ["N", 0.6667, 0.8333, 0.4313], ["N", 0.5, 0.0, 0.4313], ["N", 0.6667, 0.3333, 0.4313], ["N", 0.8333, 0.6667, 0.4313], ["N", 0.8333, 0.1667, 0.4313], ["Ga", 0.0, 0.5, 0.3883], ["Ga", 0.1667, 0.8333, 0.3883], ["Ga", 0.0, 0.0, 0.3883], ["Ga", 0.1667, 0.3333, 0.3883], ["Ga", 0.3333, 0.6667, 0.3883], ["Ga", 0.3333, 0.1667, 0.3883], ["Ga", 0.5, 0.5, 0.3883], ["Ga", 0.6667, 0.8333, 0.3883], ["Ga", 0.5, 0.0, 0.3883], ["Ga", 0.6667, 0.3333, 0.3883], ["Ga", 0.8333, 0.6667, 0.3883], ["Ga", 0.8333, 0.1667, 0.3883], ["N", 0.1667, 0.6667, 0.3743], ["N", 0.3333, 1.0, 0.3743], ["N", 0.1667, 0.1667, 0.3743], ["N", 0.3333, 0.5, 0.3743], ["N", 0.5, 0.8333, 0.3743], ["N", 0.5, 0.3333, 0.3743], ["N", 0.6667, 0.6667, 0.3743], ["N", 0.8333, 1.0, 0.3743], ["N", 0.6667, 0.1667, 0.3743], ["N", 0.8333, 0.5, 0.3743], ["N", 0.0, 0.8333, 0.3743], ["N", 1.0, 0.3333, 0.3743], ["H", 0.3333, 1.0, 0.3518], ["H", 0.1667, 0.1667, 0.3518], ["H", 0.3333, 0.5, 0.3518], ["H", 0.5, 0.8333, 0.3518], ["H", 0.6667, 0.6667, 0.3518], ["H", 0.6667, 0.1667, 0.3518], ["H", 0.8333, 0.5, 0.3518], ["H", 0.0, 0.8333, 0.3518], ["H", 1.0, 0.3333, 0.3518], ["Ga", 0.9987, 0.5029, 0.0014], ["Ga", 0.1688, 0.8316, 0.0004], ["Ga", 0.0004, 0.0007, 0.0003], ["Ga", 0.1665, 0.3341, 0.9996], ["Ga", 0.3306, 0.6671, 0.998], ["Ga", 0.329, 0.1638, 0.9984], ["Ga", 0.5003, 0.5009, 0.0015], ["Ga", 0.6687, 0.8313, 0.0007], ["Ga", 0.5004, 0.0012, 0.001], ["Ga", 0.6676, 0.3312, 0.001], ["Ga", 0.831, 0.665, 0.0007], ["Ga", 0.8334, 0.1628, 0.0012], ["N", 0.1676, 0.6656, 0.015], ["N", 0.3339, 0.002, 0.0141], ["N", 0.1663, 0.1682, 0.0143], ["N", 0.3314, 0.5017, 0.0132], ["N", 0.4997, 0.8318, 0.0129], ["N", 0.4979, 0.3298, 0.0129], ["N", 0.6673, 0.6663, 0.0157], ["N", 0.834, 0.998, 0.0151], ["N", 0.6686, 0.1662, 0.0152], ["N", 0.8301, 0.4991, 0.0154], ["N", 0.001, 0.8329, 0.0131], ["N", 0.9996, 0.3337, 0.0132], ["Ga", 0.1674, 0.6667, 0.0572], ["Ga", 0.3335, 0.0009, 0.0568], ["Ga", 0.1669, 0.1671, 0.0569], ["Ga", 0.3326, 0.5007, 0.0565], ["Ga", 0.4997, 0.8326, 0.0564], ["Ga", 0.4994, 0.3322, 0.0565], ["Ga", 0.6672, 0.6669, 0.0576], ["Ga", 0.8335, 0.9996, 0.0574], ["Ga", 0.667, 0.1667, 0.0575], ["Ga", 0.8327, 0.5, 0.0575], ["Ga", 0.0002, 0.8333, 0.0566], ["Ga", 0.0002, 0.3334, 0.0567], ["N", 0.0, 0.5, 0.0711], ["N", 0.1667, 0.8333, 0.0711], ["N", 0.0, 0.0, 0.0711], ["N", 0.1667, 0.3333, 0.0711], ["N", 0.3333, 0.6667, 0.0711], ["N", 0.3333, 0.1667, 0.0711], ["N", 0.5, 0.5, 0.0711], ["N", 0.6667, 0.8333, 0.0711], ["N", 0.5, 0.0, 0.0711], ["N", 0.6667, 0.3333, 0.0711], ["N", 0.8333, 0.6667, 0.0711], ["N", 0.8333, 0.1667, 0.0711], ["Ga", 0.0, 0.5, 0.1142], ["Ga", 0.1667, 0.8333, 0.1142], ["Ga", 0.0, 0.0, 0.1142], ["Ga", 0.1667, 0.3333, 0.1142], ["Ga", 0.3333, 0.6667, 0.1142], ["Ga", 0.3333, 0.1667, 0.1142], ["Ga", 0.5, 0.5, 0.1142], ["Ga", 0.6667, 0.8333, 0.1142], ["Ga", 0.5, 0.0, 0.1142], ["Ga", 0.6667, 0.3333, 0.1142], ["Ga", 0.8333, 0.6667, 0.1142], ["Ga", 0.8333, 0.1667, 0.1142], ["N", 0.1667, 0.6667, 0.1282], ["N", 0.3333, 1.0, 0.1282], ["N", 0.1667, 0.1667, 0.1282], ["N", 0.3333, 0.5, 0.1282], ["N", 0.5, 0.8333, 0.1282], ["N", 0.5, 0.3333, 0.1282], ["N", 0.6667, 0.6667, 0.1282], ["N", 0.8333, 1.0, 0.1282], ["N", 0.6667, 0.1667, 0.1282], ["N", 0.8333, 0.5, 0.1282], ["N", 0.0, 0.8333, 0.1282], ["N", 1.0, 0.3333, 0.1282], ["Ga", 0.1667, 0.6667, 0.1712], ["Ga", 0.3333, 1.0, 0.1712], ["Ga", 0.1667, 0.1667, 0.1712], ["Ga", 0.3333, 0.5, 0.1712], ["Ga", 0.5, 0.8333, 0.1712], ["Ga", 0.5, 0.3333, 0.1712], ["Ga", 0.6667, 0.6667, 0.1712], ["Ga", 0.8333, 1.0, 0.1712], ["Ga", 0.6667, 0.1667, 0.1712], ["Ga", 0.8333, 0.5, 0.1712], ["Ga", 0.0, 0.8333, 0.1712], ["Ga", 1.0, 0.3333, 0.1712], ["N", 0.0, 0.5, 0.1853], ["N", 0.1667, 0.8333, 0.1853], ["N", 0.0, 0.0, 0.1853], ["N", 0.1667, 0.3333, 0.1853], ["N", 0.3333, 0.6667, 0.1853], ["N", 0.3333, 0.1667, 0.1853], ["N", 0.5, 0.5, 0.1853], ["N", 0.6667, 0.8333, 0.1853], ["N", 0.5, 0.0, 0.1853], ["N", 0.6667, 0.3333, 0.1853], ["N", 0.8333, 0.6667, 0.1853], ["N", 0.8333, 0.1667, 0.1853], ["Ga", 0.0, 0.5, 0.2283], ["Ga", 0.1667, 0.8333, 0.2283], ["Ga", 0.0, 0.0, 0.2283], ["Ga", 0.1667, 0.3333, 0.2283], ["Ga", 0.3333, 0.6667, 0.2283], ["Ga", 0.3333, 0.1667, 0.2283], ["Ga", 0.5, 0.5, 0.2283], ["Ga", 0.6667, 0.8333, 0.2283], ["Ga", 0.5, 0.0, 0.2283], ["Ga", 0.6667, 0.3333, 0.2283], ["Ga", 0.8333, 0.6667, 0.2283], ["Ga", 0.8333, 0.1667, 0.2283], ["N", 0.1667, 0.6667, 0.2424], ["N", 0.3333, 1.0, 0.2424], ["N", 0.1667, 0.1667, 0.2424], ["N", 0.3333, 0.5, 0.2424], ["N", 0.5, 0.8333, 0.2424], ["N", 0.5, 0.3333, 0.2424], ["N", 0.6667, 0.6667, 0.2424], ["N", 0.8333, 1.0, 0.2424], ["N", 0.6667, 0.1667, 0.2424], ["N", 0.8333, 0.5, 0.2424], ["N", 0.0, 0.8333, 0.2424], ["N", 1.0, 0.3333, 0.2424], ["H", 0.3333, 1.0, 0.2648], ["H", 0.1667, 0.1667, 0.2648], ["H", 0.3333, 0.5, 0.2648], ["H", 0.5, 0.8333, 0.2648], ["H", 0.6667, 0.6667, 0.2648], ["H", 0.6667, 0.1667, 0.2648], ["H", 0.8333, 0.5, 0.2648], ["H", 0.0, 0.8333, 0.2648], ["H", 1.0, 0.3333, 0.2648], ["O", 0.4229, 0.7737, 0.8696], ["O", 0.3134, 0.69, 0.9572], ["Ta", 0.6744, 0.1491, 0.9375], ["Ta", 0.1664, 0.1884, 0.9362], ["Ta", 0.1797, 0.1031, 0.6883], ["B", 0.7005, 0.1803, 0.7559], ["O", 0.703, 0.021, 0.913], ["Ta", 0.4941, 0.7318, 0.7702], ["O", 0.5586, 0.1625, 0.9063], ["O", 0.3068, 0.6208, 0.7581], ["O", 0.0845, 0.338, 0.8162], ["Ta", 0.2866, 0.212, 0.7736], ["O", 0.5698, 0.6956, 0.8388], ["O", 0.2937, 0.8038, 0.9171], ["O", 0.763, 0.3566, 0.8636], ["O", 0.6884, 0.1972, 0.7019], ["O", 0.9425, 0.0925, 0.7929], ["O", 0.8429, 0.1548, 0.6589], ["O", 0.0302, 0.4411, 0.7608], ["O", 0.8168, 0.1303, 0.9608], ["Ta", 0.8686, 0.9987, 0.7574], ["O", 0.2896, 0.1561, 0.9585], ["O", 0.7766, 0.9926, 0.841], ["O", 0.7545, 0.5342, 0.7501], ["O", 0.3027, 0.2568, 0.8139], ["O", 0.189, 0.827, 0.6546], ["O", 0.6371, 0.8117, 0.6574], ["O", 0.1629, 0.5085, 0.8959], ["O", 0.3311, 0.9262, 0.7415], ["O", 0.3543, 0.6355, 0.6585], ["B", 0.4656, 0.9651, 0.7471], ["O", 0.4865, 0.6429, 0.914], ["O", 0.9192, 0.5475, 0.8058], ["B", 0.2658, 0.7796, 0.9471], ["O", 0.8076, 0.6401, 0.9602], ["O", 0.9805, 0.5283, 0.9626], ["B", 0.4469, 0.5787, 0.8318], ["O", 0.044, 0.7014, 0.7532], ["O", 0.9965, 0.5525, 0.6545], ["O", 0.9741, 0.9108, 0.7535], ["O", 0.2262, 0.1143, 0.7319], ["O", 0.4992, 0.493, 0.6515], ["O", 0.7066, 0.8487, 0.7693], ["Ta", 0.5549, 0.2122, 0.6788], ["O", 0.5272, 0.03, 0.9612], ["Ta", 0.8542, 0.176, 0.6993], ["O", 0.7859, 0.8123, 0.9116], ["O", 0.9973, 0.1055, 0.9111], ["O", 0.7014, 0.8249, 0.961], ["O", 0.5651, 0.0472, 0.8485], ["O", 0.5099, 0.8699, 0.743], ["O", 0.1748, 0.6192, 0.7006], ["O", 0.1586, 0.6073, 0.8073], ["O", 0.8399, 0.3294, 0.9174], ["O", 0.507, 0.8506, 0.8042], ["Ta", 0.2977, 0.2803, 0.857], ["O", 0.6771, 0.5087, 0.916], ["O", 0.6678, 0.348, 0.6537], ["Ta", 0.8367, 0.5006, 0.9372], ["O", 0.1211, 0.8936, 0.7035], ["O", 0.9393, 0.2634, 0.8648], ["Ta", 0.8339, 0.9774, 0.9315], ["O", 0.538, 0.5997, 0.7533], ["Ta", 0.6434, 0.6413, 0.9339], ["Ta", 0.1847, 0.4708, 0.784], ["O", 0.1017, 0.1351, 0.8515], ["B", 0.7934, 0.6442, 0.6842], ["Ta", 0.9635, 0.4349, 0.8831], ["O", 0.1438, 0.3935, 0.6508], ["O", 0.1953, 0.2759, 0.6934], ["Ta", 0.9653, 0.1615, 0.8345], ["O", 0.474, 0.3279, 0.7635], ["O", 0.557, 0.0981, 0.7571], ["Ta", 0.3377, 0.6695, 0.9033], ["O", 0.8108, 0.6882, 0.6561], ["O", 0.3758, 0.4752, 0.8527], ["O", 0.5063, 0.0514, 0.6565], ["O", 0.4464, 0.2446, 0.8576], ["O", 0.1998, 0.8345, 0.9613], ["O", 0.9115, 0.0505, 0.714], ["O", 0.5208, 0.3278, 0.7064], ["Ta", 0.5229, 0.6367, 0.6743], ["O", 0.0286, 0.5582, 0.8508], ["Ta", 0.5891, 0.2066, 0.8674], ["Ta", 0.0766, 0.6947, 0.6823], ["O", 0.6956, 0.3221, 0.9603], ["Ta", 0.5805, 0.8778, 0.8416], ["Ta", 0.9081, 0.5136, 0.7658], ["O", 0.3399, 0.1596, 0.6626], ["Ta", 0.5801, 0.4728, 0.7355], ["O", 0.0075, 0.3493, 0.7039], ["O", 0.5163, 0.5283, 0.9624], ["O", 0.3914, 0.5669, 0.8043], ["O", 0.3879, 0.5344, 0.7051], ["O", 0.2027, 0.3209, 0.7647], ["O", 0.9525, 0.582, 0.9044], ["B", 0.0397, 0.5744, 0.8217], ["O", 0.8905, 0.6279, 0.6991], ["O", 0.2156, 0.0174, 0.782], ["O", 0.1658, 0.3267, 0.9582], ["O", 0.0469, 0.0268, 0.6586], ["Ta", 0.2019, 0.4622, 0.6877], ["O", 0.7607, 0.3144, 0.7652], ["O", 0.7847, 0.1275, 0.7456], ["Ta", 0.1456, 0.9028, 0.7468], ["O", 0.0017, 0.0232, 0.9598], ["O", 0.2687, 0.2632, 0.8989], ["O", 0.67, 0.6184, 0.6996]]}, "definitions": "The barrier for holes is the channel's valence edge less the insulator's, and that for electrons is the insulator's conduction edge less the channel's. By our own rule, the glass's valence edge passes over one filled level for every 20 anions, which in oxides usually puts it 0.2 to 0.7 eV under the highest, and with nitrogen can put it further. Its conduction edge passes over up to as many empty levels that are spread over fewer than ten atoms.", "run_times": ["r²SCAN and HSE06 on the channel's crystal (4 atoms): 11 s on 16 vCPUs (Intel Xeon).", "melt, quench and vibrations of the glass with PET-MAD, 6 runs (99 atoms): 1,955 to 2,280 s each on 4 vCPUs (AMD EPYC).", "r²SCAN relaxation of the glass in the DFT code, 6 runs (99 atoms): 195 to 463 s each on 16 vCPUs (AMD EPYC).", "levels of the glass in the DFT code, once with HSE06 and twice with dielectric-dependent PBE0, 6 runs (99 atoms): 195 to 840 s each on 16 vCPUs (AMD EPYC, Intel Xeon).", "melt and quench of the insulator on the channel with PET-MAD, 10 runs (276 atoms): 813 to 1,658 s each on 16 vCPUs (AMD EPYC, Intel Xeon).", "r²SCAN relaxation of the stack in the DFT code, 10 runs (366 atoms): 414 to 846 s each on 16 vCPUs (Intel Xeon)."]}